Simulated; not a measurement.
{"subject": "Segregation of N as an interstitial to the Σ7 (321)[-111] symmetric tilt boundary of NiAl (CsCl type)", "series": ["Guests as interstitials at the Σ7 (321)[-111] symmetric tilt boundary of NiAl (CsCl type), in which the guest changes", "N as an interstitial at the grain boundaries of NiAl (CsCl type), in which the boundary changes"], "method": "Plane-wave PAW r²SCAN, at a cutoff of 510 eV, with no spin–orbit coupling, zero-point energy or entropy. The periodic cell has 204 sites and one guest for every 0.92 nm² of the boundary, 9.1 Å from its images. Its size is fixed, and its second boundary, whose atoms are held, is 13.2 Å away. The learned potential PET-MAD proposed forms at the boundary from 66 starts. r²SCAN relaxed 7 of those forms, mostly the likeliest to be lowest. The perfect crystal, in a cell of 128 sites, was searched likewise. Throughout, the perfect crystal included, the guest is an added atom. It may prefer another sort of site, which isn't compared here. A guest beside a vacancy wasn't tried, and a large one may lie lower there. Relaxations ran to 0.015 eV/Å, looser than the program's default, on 4 k-points with a Gaussian smearing of 0.25 eV. Each energy is a single point on 24 k-points, at a smearing of 0.15 eV, with a search for lower electronic states, extrapolated to no smearing. In those the program solves a few k-points and interpolates to the rest, which isn't its default, and the search's trials take a coarser mesh. The other cells' meshes are about as dense. The other methods are such single points on r²SCAN's lowest structures, scaled to their own volume of NiAl: PBEsol (480 eV, lengths × 0.9993) and RPBE (480 eV, lengths × 1.0186). Neighbours are an element's atoms up to 1.25 times as far as its nearest. A Bader charge is left out where the program warned that the basins are ill-defined. A segregation energy is a form's energy less that of the guest's lowest form in the perfect crystal, so a negative one means that the boundary binds it. Whether the guest would dissolve or precipitate isn't tested.", "known_errors": "In our tests on 6 cases in conducting compounds, twice the area moved the lowest segregation energy by 0.03 eV on average (3% of the mean size, and at most 0.05 eV), and the change in the work of separation by 0.02 eV on average (2% of the mean size, and at most 0.03 eV). Harder searches on other potentials found a form over 0.05 eV lower, in the bulk or at the boundary, in 1 of 20 random cases, and on the faces in 1 of 20. The wider cells were of NiAl, RuAl and TiN, the searches were in those, ZrN and TaN, and neither had a silicide or an antisite. An added guest in a conducting compound has many forms. ", "lab_check": "Too few measurements could be compared to pass or fail our segregation energies in conducting compounds. Against the only one, a loosely measured free energy in NiAl, r²SCAN bound the guest too strongly, by 438% of the measured size.", "clean_boundary": {"method": "r²SCAN", "crystal": "CsCl type", "sigma": 7, "disorientation_deg": 38.21, "energy_J_m2": 1.101, "excess_volume_A": 0.23, "work_of_separation_J_m2": 3.0, "roomiest_hole_radius_A": 1.91, "roomiest_hole_radius_in_the_bulk_A": 1.6, "repeat_in_coincidence_cells": 1, "found_by": "A search of 787 trials on interatomic potentials, ranked by the learned PET-MAD, varied the grains' slide, the boundary's number of atoms and its repeat, at the crystal's composition. r²SCAN relaxed the lowest candidates, and this is the lowest of those that ended soundly, or the simplest that ties with it."}, "in_the_perfect_crystal": [{"form": "interstitial", "r²SCAN": {"nearest_site_of_the_clean_cell_A": 1.43, "guest_to_neighbours_A": {"Ni": [1.85, 1.85], "Al": [1.98, 1.98, 1.98, 1.98]}, "guest_Voronoi_volume_A3": 7.3, "largest_move_of_the_host_A": 0.42, "guest_Bader_charge_e": -2.29}}, {"form": "interstitial", "r²SCAN": {"nearest_site_of_the_clean_cell_A": 1.43, "guest_to_neighbours_A": {"Al": [1.79, 1.79], "Ni": [2.0, 2.0, 2.0, 2.0]}, "guest_Voronoi_volume_A3": 7.2, "largest_move_of_the_host_A": 0.35, "guest_Bader_charge_e": -1.92, "above_the_lowest_eV": 0.16}}], "at_the_boundary": [{"form": "interstitial, 2.7 Å from the plane", "such_places_per_nm2": 3.26, "r²SCAN": {"nearest_site_of_the_clean_cell_A": 1.71, "guest_to_neighbours_A": {"Al": [1.94, 1.94, 1.96, 2.02], "Ni": [1.98, 2.04]}, "guest_Voronoi_volume_A3": 8.1, "largest_move_of_the_host_A": 0.52, "guest_Bader_charge_e": -2.31, "segregation_energy_eV": -1.15}}, {"form": "interstitial, on the plane", "such_places_per_nm2": 3.26, "r²SCAN": {"nearest_site_of_the_clean_cell_A": 1.61, "guest_to_neighbours_A": {"Al": [1.91, 1.97, 2.0], "Ni": [1.92, 1.92]}, "guest_Voronoi_volume_A3": 9.1, "largest_move_of_the_host_A": 0.79, "segregation_energy_eV": -1.01}}, {"form": "interstitial, 0.7 Å from the plane", "such_places_per_nm2": 3.26, "r²SCAN": {"nearest_site_of_the_clean_cell_A": 1.19, "guest_to_neighbours_A": {"Al": [1.9, 1.92, 2.01], "Ni": [1.9, 1.96]}, "guest_Voronoi_volume_A3": 9.1, "largest_move_of_the_host_A": 0.94, "guest_Bader_charge_e": -2.09, "segregation_energy_eV": -0.97}}, {"form": "interstitial, on the plane", "such_places_per_nm2": 3.26, "r²SCAN": {"nearest_site_of_the_clean_cell_A": 1.66, "guest_to_neighbours_A": {"Ni": [2.0, 2.05, 2.13], "Al": [2.05, 2.06, 2.15]}, "guest_Voronoi_volume_A3": 8.8, "largest_move_of_the_host_A": 0.57, "guest_Bader_charge_e": -1.95, "segregation_energy_eV": -0.94}}, {"form": "interstitial, 3.0 Å from the plane", "such_places_per_nm2": 3.26, "r²SCAN": {"nearest_site_of_the_clean_cell_A": 1.67, "guest_to_neighbours_A": {"Al": [1.93, 1.95, 1.96, 2.11], "Ni": [1.97, 2.03]}, "guest_Voronoi_volume_A3": 8.3, "largest_move_of_the_host_A": 0.46, "guest_Bader_charge_e": -2.23, "segregation_energy_eV": -0.88}}, {"form": "interstitial, 2.3 Å from the plane", "such_places_per_nm2": 3.26, "r²SCAN": {"nearest_site_of_the_clean_cell_A": 1.55, "guest_to_neighbours_A": {"Al": [1.93, 1.97, 1.98, 2.09], "Ni": [1.97, 1.99]}, "guest_Voronoi_volume_A3": 8.3, "largest_move_of_the_host_A": 0.48, "guest_Bader_charge_e": -2.27, "segregation_energy_eV": -0.88}}], "lowest_form": {"segregation_energy_eV": {"r²SCAN": -1.15, "PBEsol": -1.09, "RPBE": -1.02}, "agreement": "The methods agree on the sign. In r²SCAN, PBEsol and RPBE the boundary binds the guest. They span 0.13 eV, or 11% of the largest."}, "cohesion": {"method": "The cell is parted at the weakest cut that was found for the clean boundary (others may be as weak) by 13 Å of vacuum, with a dipole correction, and relaxed. The change in the work of separation is the guest's energy on the faces less that in its lowest form at the boundary (Rice and Wang's measure), so a positive one strengthens it and a negative one embrittles it. This is ideal brittle parting, with no plasticity, and it matters only as far as the guest gathers there. r²SCAN relaxed 4 of the potential's forms on the faces.", "lab_check": "Too few measurements could be compared to pass or fail our changes to cohesion in conducting compounds. r²SCAN had the right sign for 0 of 2 guests that mechanical tests find to strengthen NiAl's boundaries, or for 2 of 2 with the guest left where the cut finds it. No other compound was checked.", "with_the_guest_in_its_lowest_form_on_or_just_under_either_face": {"form": "added, in the outermost plane of a face that ends in Al and Ni", "r²SCAN": {"guest_to_neighbours_A": {"Al": [1.87, 1.88, 1.94], "Ni": [1.96]}, "largest_move_of_the_host_A": 0.28, "guest_Bader_charge_e": -2.14, "change_in_work_function_eV": -0.03, "segregation_energy_eV": -1.76}, "change_in_work_of_separation_eV_per_guest": {"r²SCAN": -0.61, "PBEsol": -0.56, "RPBE": -0.69}, "at_this_coverage": {"r²SCAN": {"J_m2": -0.11, "percent_of_the_clean_work": -3.5}}, "agreement": "The methods agree on the sign. In r²SCAN, PBEsol and RPBE it lowers the work of separation of the boundary. They span 0.13 eV, or 19% of the largest."}, "with_the_guest_left_where_that_cut_finds_it": "That cut misses the guest, which stays 2.1 Å under a face."}, "structure": {"about": "The lowest form at the boundary, relaxed in r²SCAN, in Å, from the guest outwards. The boundary is normal to z.", "cell": [[8.267, -6.186, 0.0], [6.614, 6.186, 0.0], [0.0, 0.0, 26.488]], "atoms": "N 0.00 0.00 0.00; Al -0.05 1.56 1.15; Al -0.08 -1.09 -1.61; Al -1.59 -0.74 0.88; Ni -1.14 1.25 -1.04; Al 1.50 0.99 -0.92; Ni 1.07 -0.60 1.63; Ni -0.91 -2.98 -0.22; Ni 2.45 1.61 1.16; Al 1.60 -2.74 -0.07; Ni -2.58 1.54 1.13; Ni 2.49 -1.14 -1.73; Ni -2.54 -1.13 -1.67; Ni 0.72 0.64 -3.21; Al -0.03 -2.66 2.18; Ni 0.81 3.37 -0.16; Al 3.35 -0.71 0.83; Ni 0.87 1.43 3.30; Al -1.79 0.66 -3.26; Al -0.09 2.88 -2.46; Al -3.50 1.06 -1.00; Al -1.61 1.32 3.26; Al -1.72 3.48 -0.08; Ni -0.82 -1.00 3.81; Ni 0.72 -3.27 -2.35; Ni -4.04 -0.68 0.77; Ni 3.93 1.06 -0.99; Ni -2.47 -2.64 2.17; Ni -0.79 3.55 2.23; Ni 2.49 -2.66 2.25; Ni -0.91 -1.54 -3.95; Al 1.69 -0.94 3.89; Al -3.34 -2.83 -0.17; Ni 2.35 2.85 -2.43; Al -1.77 -3.33 -2.46; Al 1.56 -1.56 -3.96; Ni -2.56 2.89 -2.39; Al 1.65 3.65 2.16; Al 3.19 0.64 -3.26; Ni 0.77 -4.64 1.15; Al 3.34 1.31 3.29; Ni 4.06 -2.85 -0.17; Al -3.30 -0.92 3.74; Al 3.20 -3.34 -2.45; Al 4.89 1.48 1.16; Al -0.14 -5.20 -0.95; Al 4.90 -1.11 -1.65; Al -3.34 3.53 2.19; Al -5.03 1.50 1.17; Al -5.02 -1.10 -1.65; Ni -4.29 0.64 -3.23; Ni -0.85 5.06 -1.71; Ni -0.93 2.43 -4.75; Al -3.40 -1.55 -3.96; Ni -4.10 1.39 3.31; Al -0.11 0.22 -5.50; Al 0.03 0.80 5.45; Al -0.01 5.48 0.80; Al 1.54 2.42 -4.75; Ni -0.69 3.08 4.76; Al 0.10 -3.14 4.82; Ni 4.18 -0.98 3.88; Ni 4.05 -1.59 -3.98; Ni -0.78 -4.83 3.30; Al 1.76 3.07 4.80; Ni -2.46 0.79 5.43; Ni 2.37 0.22 -5.53; Al -0.11 -3.76 -4.72; Ni 2.51 0.81 5.47; Ni 5.90 -0.65 1.40; Ni -2.58 0.22 -5.52; Ni -2.33 -3.10 4.72; Al 1.69 -4.86 3.30; Ni 0.75 4.62 -3.99; Ni -5.99 1.07 -0.97; Ni 2.63 -3.11 4.78; Al -3.42 2.41 -4.74; Al -1.74 4.63 -3.97; Ni 0.91 -1.37 6.23; Ni 2.36 -3.76 -4.74; Ni 5.65 0.64 -3.20; Al -3.20 3.06 4.82; Al -1.57 -1.36 6.21; Al 1.52 -5.52 -3.24; Ni 0.72 -2.00 -6.23; Ni 4.02 2.42 -4.73; Al -1.62 5.24 3.79; Al -1.77 -1.99 -6.26; Ni -5.76 -0.97 3.92; Al 3.39 -1.36 6.24; Al 3.19 -1.99 -6.27; Al 4.85 0.22 -5.50; Ni 0.68 1.97 -7.07; Al -4.93 0.81 5.48; Al 5.00 0.81 5.47; Al -5.07 0.22 -5.51; Ni -4.04 -1.36 6.20; Al -1.79 1.97 -7.04; Ni 0.88 2.60 7.03; Al -0.12 4.21 -6.28; Al -1.59 2.59 7.00; Ni 0.85 -5.40 5.47; Ni -0.77 0.38 7.73; Ni -4.24 -1.99 -6.23; Ni -0.90 -0.17 -7.81; Al 0.08 4.82 6.25; Ni -0.77 -3.58 7.04; Ni -2.59 4.20 -6.23; Al 1.57 -0.20 -7.79; Al 1.71 0.39 7.77; Al 3.17 1.97 -7.04; Al 1.72 -3.59 7.01; Ni 0.72 -5.96 -5.51; Al 3.38 2.61 6.99; Ni -0.97 -4.21 -7.05; Al 1.52 -4.21 -7.03; Al -3.25 0.39 7.76; Ni -4.28 1.97 -7.07; Al -3.39 -0.20 -7.79; Ni -4.08 2.60 7.04; Ni 5.89 -1.37 6.21; Al 0.06 -1.81 8.54; Al -0.16 -2.44 -8.45; Ni 4.06 -0.17 -7.81; Ni 4.19 0.40 7.74; Ni -2.42 -1.82 8.52; Ni 2.54 -1.82 8.54; Ni 2.27 -2.48 -8.52; Ni -2.69 -2.48 -8.52; Ni -1.03 3.71 -8.52; Al 1.49 3.74 -8.45; Al 0.04 2.15 9.30; Ni -0.77 4.37 8.53; Al -0.07 1.54 -9.50; Ni -5.74 0.39 7.75; Ni -5.86 -0.17 -7.82; Ni 2.41 1.59 -9.39; Ni -2.45 2.18 9.28; Ni 2.51 2.18 9.28; Ni -2.55 1.59 -9.39; Al -4.90 -1.81 8.53; Al 4.80 -2.44 -8.45; Ni 0.73 -0.76 -9.97; Al 5.02 -1.80 8.53; Ni 0.92 -0.04 10.07; Al -1.57 -0.05 10.01; Al -1.74 -0.72 -9.96; Ni 0.86 -4.01 9.29; Al 6.53 -0.20 -7.79; Al 6.67 0.39 7.77; Al -1.62 -4.03 9.31; Ni 0.75 -4.60 -9.39; Al 3.22 -0.72 -9.96; Al 3.39 -0.05 10.02; Al -4.92 2.16 9.31; Al 4.89 1.54 -9.50; Ni -4.04 -0.04 10.06; Ni -4.23 -0.76 -9.97; Al -5.03 1.54 -9.50; Ni -0.77 -2.29 10.86; Al 1.71 -2.26 10.82; Al -0.09 5.47 -9.96; Al 0.01 -2.94 -11.07; Ni 5.69 -0.76 -9.97; Al -3.25 -2.25 10.81; Ni -0.87 3.28 -11.04; Ni 0.88 3.89 10.86; Al -1.60 3.93 10.81; Al 1.66 3.25 -11.07; Ni 5.88 -0.03 10.07; Ni 2.44 -2.91 -11.04; Ni -2.52 -2.91 -11.04; Ni -0.85 1.73 11.58; Ni 4.19 -2.29 10.86; Al 1.67 1.70 11.64; Al -6.53 -0.05 10.02; Al -3.30 3.25 -11.07; Ni 0.68 1.25 -11.96; Ni -0.81 -0.95 -12.10; Al -3.29 1.70 11.63; Al 1.68 -0.90 -12.11; Al 0.10 -0.42 12.30; Ni 4.11 1.73 11.58; Al 0.01 -4.49 11.64; Ni -2.32 -0.48 12.26; Ni 2.64 -0.48 12.26; Al -3.28 -0.90 -12.11; Al -1.72 1.32 -12.41; Ni 2.45 -4.46 11.58; Ni -4.28 1.25 -11.96; Ni 4.15 -0.95 -12.10; Al 3.25 1.32 -12.41; Al -4.86 -0.43 12.29; Ni 5.64 1.25 -11.96; Al 5.06 -0.42 12.30; Al -1.63 5.29 -12.11; Ni 0.84 -2.73 13.08; Al 1.59 -4.87 -12.41; Ni -5.77 -0.95 -12.10; Ni -0.67 5.70 12.26; Al -1.64 -2.82 13.15; Al 0.01 3.36 13.15; Ni -2.47 3.46 13.08; Ni 2.49 3.46 13.08; Al 3.32 -2.83 13.15"}, "run_times": ["relaxations with the learned potential PET-MAD, which propose the guest's sites, 3 runs (128 to 204 atoms): 113 to 755 s each on 16 vCPUs (AMD EPYC, Intel Xeon).", "r²SCAN relaxation, 4 runs (128 to 129 atoms): 128 to 298 s each on 8 vCPUs (AMD EPYC).", "r²SCAN single point, with a search for lower electronic states, in the DFT code, 13 runs (128 to 205 atoms): 34 to 83 s each on one H200.", "PBEsol stresses of the perfect crystal, for its lattice, in the DFT code (2 atoms): 5 s on 16 vCPUs (AMD EPYC).", "PBEsol single point, with a search for lower electronic states, in the DFT code (129 atoms): 22 s on one H100.", "PBEsol single point, with a search for lower electronic states, in the DFT code, 6 runs (128 to 205 atoms): 19 to 45 s each on one H200.", "RPBE stresses of the perfect crystal, for its lattice, in the DFT code (2 atoms): 7 s on 16 vCPUs (AMD EPYC).", "RPBE single point, with a search for lower electronic states, in the DFT code, 2 runs (128 to 129 atoms): 21 to 23 s each on one H100.", "r²SCAN relaxation, 15 runs (204 to 205 atoms): 119 to 621 s each on 16 vCPUs (AMD EPYC, Intel Xeon).", "r²SCAN single point, with a search for lower electronic states, in the DFT code (204 atoms): 1,321 s on 16 vCPUs (AMD EPYC).", "RPBE single point, with a search for lower electronic states, in the DFT code, 5 runs (204 to 205 atoms): 26 to 49 s each on one H200.", "r²SCAN relaxation, 7 runs (204 to 205 atoms): 13 to 17 s each on one H200."]}